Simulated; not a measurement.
{"formula": "MgNi2IrO6", "space_group": "R3", "property": "a calculation that gave no result", "of": {"calculation": "magnetocrystalline anisotropy", "settings": {"functional": "r2SCAN", "self-consistent": false}}, "method": {"name": "magnetocrystalline anisotropy, for the crystal as relaxed in r²SCAN+U (U = 2.4 eV on Ni)", "program": "dft"}, "notes": ["The remaining notes are on the crystal's structure and ground state.", "The ground state's two gaps alone don't show whether spin–orbit coupling has inverted the bands.", "With spin–orbit coupling a gap in r²SCAN+U is usually too narrow, unless the bands are inverted, so it needn't be nearer the real one than the gap without.", "The magnetic orders were compared without spin–orbit coupling, which is strong on Ir, and can change which is lowest.", "r²SCAN+U can choose the wrong magnetic order, or give one to a crystal that really has none."], "caution": "The crystal's structure or ground state is in some doubt; see the notes after the results.", "structure": {"cell": {"a": 5.07, "c": 13.724}, "sites": [["Mg", "3a", 0, 0, 0], ["Ni", "3a", 0, 0, 0.2034], ["Ni", "3a", 0, 0, 0.7083], ["Ir", "3a", 0, 0, 0.5094], ["O", "9b", 0.0074, 0.3596, 0.7725], ["O", "9b", 0.0379, 0.6679, 0.2681]], "relaxed_in": "r²SCAN+U (U = 2.4 eV on Ni)", "starting_structure": "a calculated one from the Alexandria database"}, "ground_state": {"method": "r²SCAN+U", "program": "dft", "energy_above_hull_meV_per_atom": 37, "magnetic_order": "ferrimagnetic"}, "notes_on_the_results": {"notes": ["The anisotropy is not settled, since the spins' response to spin–orbit coupling comes out unstable. An unstable response may be the method's fault, or the calculated collinear order may be no minimum.", "The remaining notes are on the crystal's structure and ground state.", "The crystal has moments on Ir, which has no U, and in our tests on such compounds the gap in r²SCAN+U was typically a third of HSE06's."]}, "run_times": {"this_calculation": ["r²SCAN single point with force-theorem magnetic anisotropy, stopped by an error, 3 runs (10 atoms, 196 k-points, spin-polarised): 29 to 44 s each on 16 vCPUs (AMD EPYC), summing to 1.8 min."]}}